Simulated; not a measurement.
{"molecule": "RuI2(CO)4", "what": "The cross section and rate for the ionisation of tetracarbonyldiiodoruthenium by electrons, with its polarisability, in the gas", "formula": "C4I2O4Ru", "ligands": {"CO": "carbonyl"}, "about": "Each species is calculated as one molecule in vacuum, in its lowest form found. Molecules are chosen to fill series, and some have never been made.", "series": ["The ions of Ru(CO)4X2, in the gas", "The ions of RuIₙ(CO)4, in the gas", "The ions of RuI2(CO)ₙ, in the gas"], "method": {"structure": "The lowest form found of the neutral, a singlet, from starts that the learned potential OrbMol-v2 proposed. It was relaxed in ωB97X-D3(BJ), in PySCF.", "cross_section": "The binary-encounter-Bethe (BEB) model of Kim and Rudd (Phys. Rev. A 50, 3954), a formula with no fitted constant, on the binding and kinetic energies of Hartree–Fock orbitals from PySCF 2.15.1. Those are in def2-TZVP. The level with the largest share (92%) of the orbital that ωB97X-D3(BJ)'s ion lacks is moved to ωB97M-V's vertical ionisation energy, as is any that lies above that, and the others keep Hartree–Fock's energies, which are often too deep. The rates depend strongly on those levels, so they're rougher than the peak. It's the total over all the ions that a collision gives, but leaves out excitation followed by autoionisation. Orbitals of like energies are listed together. Atoms beyond Ne have that basis uncontracted, and SBKJC core potentials, after Huo and Kim (Chem. Phys. Lett. 319, 576). Ionisation from those cores is left out.", "on_G₀W₀'s_levels": "The same sum, on ωB97X-D3(BJ)'s orbitals in that basis, with their binding energies from PySCF's G₀W₀ (density-fitted, by analytic continuation), and with no level moved. Each estimates a band of the photoelectron spectrum, without spin–orbit coupling, though beyond about 20 eV a real band often breaks up into satellites. Levels that DFT puts deeper than 40 eV only keep DFT's energies, and are marked so. A level's make-up is Löwdin's, in the free atoms' orbitals.", "dipole_and_polarisability": "ωB97M-V without its VV10 term, in PySCF, with all electrons in x2c-TZVPPall and diffuse functions. The polarisability is the electronic part alone, from the dipole in small static fields."}, "checks_against_measurements": ["On 1 measured peak cross section of a transition metal's compound, BEB on Hartree–Fock's levels is off by 0.30 Å² (2.0%), but that is too few to judge. BEB on G₀W₀'s levels is off by 9.7%.", "The rates, and the cross sections away from the peak, aren't checked.", "On 23 measured first photoelectron bands of transition metals' compounds (mostly closed shells), G₀W₀ is off by a mean of 0.25 eV (2.6%) and at most 0.7 eV, which passes the limit of 5% that was set beforehand. Their deeper levels aren't checked.", "On 16 measured polarisabilities (of hydrides, halides, three metallocenes and OsO4), ωB97M-V is off by a mean of 0.31 Å³ (3.6%), which passes the limit of 6% that was set beforehand, as do its trends. It had no case like this one, so this counts as unchecked."], "vertical_ionisation_energy_eV": {"ωB97M-V": 8.46, "PBE0-D3(BJ)": 8.29, "r²SCAN-D4": 8.24, "B2GP-PLYP-D3(BJ)": 8.46}, "Hartree–Fock_orbitals_[binding_eV,kinetic_eV,electrons]": [[9.0, 14.9, 2, "moved to the ionisation energy"], [9.4, 16.8, 2], [9.6, 16.4, 2], [9.6, 19.2, 2], [11.1, 18.9, 2], [11.2, 21.7, 2], [13.6, 62.2, 2], [14.0, 61.1, 4], [18.0, 51.5, 2], [18.8, 53.8, 10], [19.5, 50.9, 10], [20.3, 49.9, 2], [23.2, 12.2, 2], [23.2, 40.1, 2], [23.3, 69.8, 6], [24.3, 36.4, 2], [42.8, 78.4, 8], [62.9, 59.7, 6], [90.3, 37.3, 2], [311.3, 436.1, 8], [563.7, 794.4, 8]], "BEB_cross_section_Å²": {"10 eV": 0.759, "12 eV": 2.81, "15 eV": 6.01, "20 eV": 10.3, "30 eV": 17.3, "50 eV": 22.8, "70 eV": 24.0, "100 eV": 23.3, "200 eV": 18.7, "500 eV": 11.1, "1000 eV": 6.81}, "its_peak": {"eV": 73, "Å²": 24.0}, "BEB_rate_coefficient_for_Maxwellian_electrons_m³_per_s": {"kT = 2 eV": {"value": 1.3e-15, "with_the_methods'_highest_and_lowest_ionisation_energies": [1.3e-15, 1.4e-15]}, "kT = 3 eV": {"value": 8.1e-15, "with_the_methods'_highest_and_lowest_ionisation_energies": [8.1e-15, 8.5e-15]}, "kT = 5 eV": {"value": 4.3e-14, "with_the_methods'_highest_and_lowest_ionisation_energies": [4.3e-14, 4.3e-14]}, "kT = 10 eV": {"value": 1.9e-13, "with_the_methods'_highest_and_lowest_ionisation_energies": [1.9e-13, 1.9e-13]}}, "on_G₀W₀'s_levels": {"G₀W₀_levels_[binding_eV,kinetic_eV,electrons,make-up]": [[8.6, 15.4, 2, "97% I 5p"], [8.9, 18.7, 2, "93% I 5p"], [8.9, 22.8, 2, "87% I 5p"], [9.1, 18.2, 2, "92% I 5p"], [10.5, 22.9, 2, "73% I 5p"], [10.7, 25.5, 2, "66% I 5p"], [11.3, 60.8, 2, "70% Ru 4d, 20% O 2p"], [11.5, 57.0, 4, "70% Ru 4d"], [15.6, 52.3, 2, "36% C 2s, 28% C 2p"], [17.0, 54.8, 14, "57% O 2p, 27% C 2p"], [17.4, 50.7, 6, "55% O 2p, 34% C 2p"], [17.7, 57.9, 2, "40% O 2p"], [20.1, 11.5, 2, "93% I 5s"], [20.1, 56.3, 2, "30% O 2p, 24% C 2s"], [20.1, 69.2, 6, "48% O 2p, 21% C 2s"], [20.7, 15.5, 2, "71% I 5s"], [36.2, 79.6, 8, "57% O 2s"], [55.5, 60.1, 6, "98% Ru 4p", "DFT's"], [79.0, 37.5, 2, "93% Ru 4s", "DFT's"], [284.5, 435.3, 8, "99% C 1s", "DFT's"], [526.7, 793.7, 8, "100% O 1s", "DFT's"]], "BEB_cross_section_Å²": {"10 eV": 1.1, "12 eV": 3.49, "15 eV": 7.21, "20 eV": 12.6, "30 eV": 20.8, "50 eV": 26.9, "70 eV": 27.9, "100 eV": 27.0, "200 eV": 21.5, "500 eV": 12.7, "1000 eV": 7.74}, "its_peak": {"eV": 70, "Å²": 27.9}, "BEB_rate_coefficient_for_Maxwellian_electrons_m³_per_s": {"kT = 2 eV": 1.6e-15, "kT = 3 eV": 1e-14, "kT = 5 eV": 5.2e-14, "kT = 10 eV": 2.2e-13}, "agreement": "Its first level, at 8.64 eV, is 1% below ωB97M-V's vertical ionisation energy without its spin–orbit shift. Its peak is 17% above that on Hartree–Fock's levels, and its rate at kT = 3 eV is 23% above theirs."}, "in_ωB97M-V": {"dipole_moment_D": 4.69, "mean_polarisability_Å³": 24.4}, "atoms_in_ωB97X-D3(BJ)_Å": "Ru 0.000 0.000 0.000; I -2.296 0.983 -0.984; I -0.533 -2.454 -0.947; C 0.307 1.784 0.648; O 0.484 2.833 1.028; C 1.622 -0.779 0.675; O 2.576 -1.241 1.068; C 0.739 0.357 -1.792; O 1.122 0.541 -2.833; C -1.083 -0.539 1.554; O -1.735 -0.865 2.411", "run_times": ["ωB97X-D3(BJ) relaxations of a neutral species, with its vibrations, and its single points in four functionals and with spin–orbit coupling, and its ions at that structure, its Hartree–Fock orbitals and its dipole in small fields, in PySCF (11 atoms): 2,053 s on 16 vCPUs (AMD EPYC).", "ωB97X-D3(BJ) single points of a neutral and its cation, with the neutral's Hartree–Fock orbitals and G0W0 levels, in PySCF (11 atoms): 365 s on 16 vCPUs (AMD EPYC)."]}